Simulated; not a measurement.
{"reaction": "BCl2(hmds) → BCl2 + hmds", "what": "Loss of hmds from (bis(trimethylsilyl)amino)dichloroborane as a radical, in the gas", "ligands": {"hmds": "bis(trimethylsilyl)amido"}, "about": "Each species is calculated as one uncharged molecule in vacuum, in its lowest form found, whatever its form in a real solid, liquid or vapour. Molecules are chosen to fill series, and some have never been made.", "series": ["Loss of hmds from MCl2(hmds) as a radical, in the gas", "Loss of X from BCl2X as a radical, in the gas", "Loss of hmds from B(hmds)Z2 as a radical, in the gas"], "method": {"program": "The DFT code, in Gaussian basis sets, with all electrons and scalar relativity (X2C).", "structures": "Shapes, conformers and spins were searched with the learned potential OrbMol-v2. The lowest few of each spin were then relaxed in PBE0-D3(BJ), which also gave the harmonic vibrations. That used x2c-TZVPPall on C and H, and the energies' basis on other atoms.", "energies": "Single points on those structures, each with a search for lower electronic states, in x2c-TZVPPall (quadruple zeta from K on) with added diffuse functions, and with no counterpoise correction. Open shells are unrestricted, and so is a singlet where that lowers it. Each species has the spin that is lowest in ωB97M-V, which is the main method. ωB97M(2) is a double hybrid.", "CCSD(T)": "On restricted Hartree–Fock orbitals, in x2c-TZVPPall, plus MP2's change on going to x2c-QZVPPall with added diffuse functions. Hf to Hg instead have cc-pwCVTZ-PP and cc-pwCVQZ-PP, with core potentials. The valence is correlated, with any shells just under it, and the rest is frozen. It isn't extrapolated to a complete basis.", "thermal_terms": "An ideal gas at 1 bar, of rigid rotors with PBE0-D3(BJ)'s unscaled harmonic vibrations. The entropy of modes under about 100 cm⁻¹ is damped by Grimme's formula. Only one conformer counts, so entropies and free energies of floppy molecules are rough. All the methods share these terms, and the spin–orbit shift.", "charges_and_bond_orders": "Intrinsic charges and spin populations come from the DFT code's own form of intrinsic atomic orbitals, and bond orders are Wiberg–Mayer indices in similar orbitals.", "spin_orbit_coupling": "Only degenerate radicals' first-order lowering is counted, from their PBE0 orbitals, or for a free atom from the DFT code's built-in PBE atom."}, "check_against_measurements": "This reaction counts as unchecked, as the check had too few cases like it. On 36 measured main-group bond enthalpies (nearly all to H, halogens or alkyls, and none of them to Ga or In), ωB97M-V is off by a mean of 10 kJ/mol (3.1%), and passes the marks that were set beforehand.", "check_of_the_search": "Of 139 random reactions that were searched again, with 2.5 times the effort and other random starts, 0 of 263 species and 2 of 32 saddles came out over 4 kJ/mol lower. The largest fall in a barrier was 41 kJ/mol (13%). The reaction enthalpies moved by a mean of 0.1 kJ/mol (0.04%). That leaves out 1 whose repeat hadn't ended.", "products_less_reactants": {"enthalpy_at_298_K_kJ_per_mol": {"ωB97M-V": 557.6, "PBE0-D3(BJ)": 531.6, "r²SCAN-D4": 507.3, "ωB97M(2)": 556.1, "CCSD(T)": 548.6}, "agreement": "The 5 values agree on its sign. They span 50 kJ/mol, or 9% of ωB97M-V's.", "its_parts_kJ_per_mol": {"ωB97M-V electronic energy": 571.5, "spin–orbit shift": 0.0, "PBE0-D3(BJ) zero-point energy": -17.7, "heating to 298 K": 3.8}, "PBE0-D3(BJ)_entropy_at_298_K_J_per_mol_K": 219, "ωB97M-V_Gibbs_energy_at_1_bar_kJ_per_mol": {"298 K": 492, "500 K": 447, "700 K": 404}, "D3(BJ)_dispersion's_part_of_PBE0's_value_kJ_per_mol": 26.9}, "the_broken_bond_in_PBE0-D3(BJ)": {"ligand": "hmds", "distances_Å": {"B–N": 1.397}, "bond_order": 1.29, "relaxed_force_constant_N_per_m": 594, "ligand's_intrinsic_charge_e": -0.01, "ligand's_Bader_charge_e": -0.7, "electronic_energy_to_part_the_unrelaxed_fragments_kJ_per_mol": 581, "their_relaxation_afterwards_kJ_per_mol": {"the rest": -15, "the ligand": -22}}, "ceilings_on_the_rate": {"method": "A rough ceiling, as no path was searched: the equilibrium constant, times the rate at which the two products would rejoin if every collision of hard spheres 5 Å across did so, and at most kT/h. A barrier to rejoining, a change of spin or the need to line up makes the real rate lower, perhaps by powers of ten. It's the forward rate alone, in the high-pressure limit, so a small molecule at a reactor's pressure can be far slower, and a surface far faster. The rates aren't checked against measurements, and an error of 10 kJ/mol changes one 8-fold at 300 °C. The methods share their entropies, whose error can be tenfold too, and isn't in the spread.", "200 °C": {"log10_of_the_rate_per_s": {"ωB97M-V": -40.3, "PBE0-D3(BJ)": -37.5, "r²SCAN-D4": -34.8, "ωB97M(2)": -40.2, "CCSD(T)": -39.3}, "spread_across_methods_in_powers_of_ten": 5.6, "in_ωB97M-V": {"set_by": "the products' parting", "ΔH_kJ_per_mol": 557, "log10_of_the_prefactor_of_exp(−ΔH/RT)_per_s": 21.1}}, "300 °C": {"log10_of_the_rate_per_s": {"ωB97M-V": -29.6, "PBE0-D3(BJ)": -27.3, "r²SCAN-D4": -25.1, "ωB97M(2)": -29.5, "CCSD(T)": -28.8}, "spread_across_methods_in_powers_of_ten": 4.6, "in_ωB97M-V": {"set_by": "the products' parting", "ΔH_kJ_per_mol": 556, "log10_of_the_prefactor_of_exp(−ΔH/RT)_per_s": 21.0}}, "400 °C": {"log10_of_the_rate_per_s": {"ωB97M-V": -22.1, "PBE0-D3(BJ)": -20.1, "r²SCAN-D4": -18.2, "ωB97M(2)": -22.0, "CCSD(T)": -21.4}, "spread_across_methods_in_powers_of_ten": 3.9, "in_ωB97M-V": {"set_by": "the products' parting", "ΔH_kJ_per_mol": 555, "log10_of_the_prefactor_of_exp(−ΔH/RT)_per_s": 20.9}}}, "species": [{"species": "BCl2(hmds)", "name": "(bis(trimethylsilyl)amino)dichloroborane", "formula": "C6H18BCl2NSi2", "spin": "singlet", "starts_relaxed": {"by the learned potential": 32, "by DFT, until clearly higher": 2}, "in_PBE0-D3(BJ)": {"bonds_to_the_centre": [{"ligand": "Cl", "count": 2, "distances_Å": {"B–Cl": 1.776}, "bond_order": 1.1, "relaxed_force_constant_N_per_m": 296, "ligand's_intrinsic_charge_e": -0.12}, {"ligand": "hmds", "count": 1, "distances_Å": {"B–N": 1.397}, "bond_order": 1.29, "relaxed_force_constant_N_per_m": 594, "ligand's_intrinsic_charge_e": -0.01}], "angles_degrees": {"Cl–B–Cl": [114], "Cl–B–N": [123]}, "centre's_charge_e": {"intrinsic": 0.24, "Bader": 2.13}, "dipole_moment_D": 2.79, "highest_filled_level_eV": -7.57, "orbital_gap_eV": 7.13, "zero_point_energy_kJ_per_mol": 622.0, "entropy_at_298_K_J_per_mol_K": 580, "strongest_harmonic_infrared_bands_[cm⁻¹,km/mol]": [[851, 150], [870, 236], [891, 196], [950, 670], [1339, 708]], "atoms_Å": "B 0.000 0.000 0.000; Cl -1.623 -0.247 0.677; Cl 1.150 -1.297 0.387; C 0.048 2.336 -3.459; Si -0.848 1.809 -1.900; C -2.069 0.515 -2.477; C -1.749 3.237 -1.107; N 0.342 1.115 -0.769; Si 1.964 1.835 -0.612; C 1.798 3.700 -0.696; C 3.102 1.183 -1.938; C 2.688 1.507 1.081; H -0.686 2.786 -4.133; H 0.460 1.460 -3.965; H 0.852 3.056 -3.321; H -2.860 0.314 -1.758; H -2.530 0.877 -3.399; H -1.571 -0.429 -2.708; H -2.513 3.627 -1.783; H -2.245 2.903 -0.194; H -1.076 4.056 -0.848; H 1.334 4.092 -1.599; H 2.801 4.130 -0.628; H 1.229 4.062 0.163; H 2.760 1.445 -2.940; H 3.164 0.095 -1.873; H 4.109 1.587 -1.807; H 3.484 2.237 1.252; H 1.944 1.643 1.868; H 3.114 0.511 1.184"}}, {"species": "BCl2", "name": "boron dichloride", "formula": "BCl2", "spin": "doublet", "⟨S²⟩_in_ωB97M-V": 0.752, "starts_relaxed": {"by the learned potential": 8, "by DFT, until clearly higher": 3}, "in_PBE0-D3(BJ)": {"bonds_to_the_centre": [{"ligand": "Cl", "count": 2, "distances_Å": {"B–Cl": 1.719}, "bond_order": 1.35, "relaxed_force_constant_N_per_m": 373, "ligand's_intrinsic_charge_e": -0.01}], "angles_degrees": {"Cl–B–Cl": [125]}, "centre's_charge_e": {"intrinsic": 0.02, "Bader": 1.42}, "centre's_intrinsic_spin_population": 0.88, "dipole_moment_D": 0.28, "highest_filled_level_eV": -6.45, "orbital_gap_eV": 4.4, "zero_point_energy_kJ_per_mol": 11.9, "entropy_at_298_K_J_per_mol_K": 270, "strongest_harmonic_infrared_bands_[cm⁻¹,km/mol]": [[282, 1], [703, 19], [1008, 388]], "atoms_Å": "B 0.000 0.000 0.000; Cl -1.614 -0.338 0.486; Cl 0.955 -0.980 -1.041"}}, {"species": "hmds", "name": "bis(trimethylsilyl)aminyl radical", "formula": "C6H18NSi2", "smiles": "C[Si](C)(C)[N][Si](C)(C)C", "spin": "doublet", "⟨S²⟩_in_ωB97M-V": 0.754}], "run_times": ["search over shapes, conformers and spins, with the learned potential OrbMol-v2, 3 runs (3 to 30 atoms): 9 to 176 s each on 4 vCPUs (AMD EPYC, Intel Xeon).", "PBE0-D3(BJ) relaxations and vibrations, in the DFT code (30 atoms): 298 s on 16 vCPUs (AMD EPYC).", "single points in four functionals, with PBE0's charges and bond orders, in the DFT code (30 atoms): 137 s on 16 vCPUs (AMD EPYC).", "PBE0-D3(BJ) relaxations and vibrations, in the DFT code (3 atoms): 58 s on 4 vCPUs (Intel Xeon).", "single points in four functionals, with PBE0's charges and bond orders, in the DFT code (3 atoms): 13 s on 4 vCPUs (AMD EPYC).", "PBE0-D3(BJ) relaxations and vibrations, in the DFT code (27 atoms): 251 s on 8 vCPUs (AMD EPYC).", "single points in four functionals, with PBE0's charges and bond orders, in the DFT code (27 atoms): 218 s on 8 vCPUs (AMD EPYC).", "CCSD(T) in a triple-zeta basis, and MP2 in a quadruple-zeta one, in the DFT code, 2 runs (27 to 30 atoms): 58 to 80 s each on one H200.", "CCSD(T) in a triple-zeta basis, and MP2 in a quadruple-zeta one, in the DFT code (3 atoms): 8 s on 4 vCPUs (AMD EPYC).", "PBE0-D3(BJ) single points of the two unrelaxed fragments, in the DFT code (27 atoms): 22 s on 8 vCPUs (Intel Xeon)."]}